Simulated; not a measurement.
{"formula": "MgFe3(PO4)3", "space_group": "P1", "property": "Bader charges", "method": {"name": "r²SCAN+U (U = 2.5 eV on Fe), with Bader's analysis of the density", "program": "our DFT code", "known_error": "In our tests on over 100 crystals, our DFT code's and VASP's mean charges of an element differed by 0.01 e in the median, and by about 0.3 e at most, in perchlorates, where our DFT code's match a calculation with all the electrons."}, "notes": ["Sites are numbered by element in the order of the structure's list, and are given only where an element's atoms differ by 0.05 e or more.", "A Bader charge is not an oxidation state: in a salt it's usually smaller, and in an alloy it also counts how the atoms share the space.", "Our own script averages the atoms' charges, and gives any maximum of the density on a bond between two like atoms of a non-metal or metalloid to those atoms.", "The remaining notes are on the crystal's structure and ground state.", "In our tests on oxides, the gap in r²SCAN with a U missed measured ones by 0.5 eV on average, and was about as often too wide as too narrow.", "r²SCAN+U can choose the wrong magnetic order, or give one to a crystal that really has none."], "caution": "The crystal's structure or ground state is in some doubt; see the notes after the results.", "values": {"mean_charges_e": {"Mg": 1.78, "Fe": 1.67, "P": 3.89, "O": -1.54}, "charges_of_unlike_sites_e": {"Fe1": 1.96, "Fe2": 1.53, "Fe3": 1.53, "O1": -1.58, "O2": -1.54, "O3": -1.51, "O4": -1.45, "O5": -1.59, "O6": -1.52, "O7": -1.53, "O8": -1.59, "O9": -1.54, "O10": -1.54, "O11": -1.46, "O12": -1.59}, "mean_basin_volumes_Å3": {"Mg": 5.1, "Fe": 11.6, "P": 2.8, "O": 17.3}}, "structure": {"cell": {"a": 5.348, "b": 5.312, "c": 10.652, "alpha": 88.58, "beta": 86.56, "gamma": 59.49}, "sites": [["Mg", "1a", -0.028, -0.0059, 0.0699], ["Fe", "1a", -0.0058, 0.5391, 0.3363], ["Fe", "1a", 0.5027, -0.0348, 0.6663], ["Fe", "1a", 0.5063, 0.5059, -0.0793], ["P", "1a", 0.4729, 0.0077, 0.1519], ["P", "1a", 0.4637, 0.5193, 0.5031], ["P", "1a", 1.0212, 0.4855, 0.8663], ["O", "1a", 0.0634, 0.7188, 0.9301], ["O", "1a", 0.3179, 0.2852, 0.8009], ["O", "1a", 0.2123, 0.1818, 0.2456], ["O", "1a", 0.2603, 0.6302, 0.3906], ["O", "1a", 0.3994, 0.8049, 0.085], ["O", "1a", 0.3275, 0.738, 0.6108], ["O", "1a", 0.5293, 0.2124, 0.5349], ["O", "1a", 0.5331, 0.2051, 0.0648], ["O", "1a", 0.7537, 0.6272, 0.7859], ["O", "1a", 0.7748, 0.8312, 0.2137], ["O", "1a", 0.7505, 0.5095, 0.4561], ["O", "1a", 0.9362, 0.3226, 0.9661]], "relaxed_in": "r²SCAN+U (U = 2.5 eV on Fe)", "starting_structure": "a calculated one from the Materials Project"}, "ground_state": {"method": "r²SCAN+U", "program": "our DFT code", "energy_above_hull_meV_per_atom": 89, "magnetic_order": "antiferromagnetic"}, "notes_on_the_results": {"notes": ["The remaining notes are on the crystal's structure and ground state.", "The crystal's relaxation moved far from the starting structure."]}, "run_times": {"this_property": ["Our DFT code, r²SCAN+U single point with Bader charges (38 atoms, 84 k-points, spin-polarised): 4.6 min on 16 vCPUs (AMD EPYC)."]}}